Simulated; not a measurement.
{"formula": "ScHfNi", "space_group": "Pnma", "property": "electric field gradients and quadrupole couplings", "method": {"name": "r²SCAN", "program": "our DFT code", "known_error": "In our tests on 74 crystals, 83 quadrupole couplings of various elements lay typically 10% from the measured ones, and within 25% four times in five, though small ones can be far off."}, "notes": ["The gradients are for atoms at rest. Vzz is the tensor's principal value of largest size. A coupling is the size of eQVzz/h, for the isotope's tabulated quadrupole moment Q (Stone, IAEA, INDC(NDS)-0833, 2021).", "Spin–orbit coupling is left out, which can move the gradients at and beside Hf. In our tests it moved some heavy elements' by next to nothing, and Bi's in Bi₂Se₃ by over half.", "The gradient at Ni is less sure than the known error says. In our repeats of gradients over 0.3 × 10²¹ V/m² that passed our other checks, our DFT code's and VASP's sizes differed by over a quarter at 17 of 48 sites of Ni and 12 of 44 of Ir, against 4% of all others."], "caution": "Some of these results are doubtful; see the notes after them.", "structure": {"cell": {"a": 6.428, "b": 4.498, "c": 7.668}, "sites": [["Sc", "4c", 0.0187, 0.25, 0.1758], ["Hf", "4c", 0.1461, 0.25, 0.5855], ["Ni", "4c", 0.2591, 0.25, 0.9118]], "relaxed_in": "r²SCAN", "starting_structure": "a guess, made by putting other elements into another crystal's structure, and relaxing or resizing it with learned potentials"}, "values": {"sites": {"Sc": {"Vzz_1e21_V_per_m2": -1.4, "asymmetry": 0.1, "Vzz_axis": "at 41° to its shortest bond (to Ni)", "isotope": "45Sc", "quadrupole_coupling_size_MHz": 7.44, "highest_NQR_line_MHz": 1.59}, "Hf": {"Vzz_1e21_V_per_m2": 12.3, "asymmetry": 0.04, "isotope": "177Hf", "quadrupole_coupling_size_MHz": 1005, "highest_NQR_line_MHz": 215}, "Ni": {"Vzz_1e21_V_per_m2": 4.96, "asymmetry": 0.21, "isotope": "61Ni", "quadrupole_coupling_size_MHz": 19.4, "highest_NQR_line_MHz": 9.78}}}, "ground_state": {"method": "r²SCAN", "program": "our DFT code", "energy_above_hull_meV_per_atom": 0, "magnetic_order": "none"}, "notes_on_the_results": {"notes": ["Among the atoms of Sc, Vzz lies along 2 different directions.", "At Hf and Ni, a coarser mesh of k-points may change the gradient by up to a quarter, or by 0.04 × 10²¹ V/m² where it is small."]}, "run_times": {"this_property": ["Our DFT code, r²SCAN single point with electric field gradients (12 atoms, 840 k-points): 24 s on 16 vCPUs (AMD EPYC).", "Our DFT code, r²SCAN single point with electric field gradients (12 atoms, 400 k-points): 50 s on 4 vCPUs (AMD EPYC).", "Together these used 9.7 vCPU-minutes."]}}